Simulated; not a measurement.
{"formula": "Rb2Al2Si3O10", "space_group": "Fdd2", "property": "orbital make-up of the electronic states", "method": {"name": "r²SCAN, with Löwdin's projections of the states", "program": "our DFT code", "known_error": "In our tests on 61 crystals, our DFT code and VASP agreed within 0.05 eV on a centre and 1 point on a share nine times in ten, but another choice of orbitals often changes a share by 10 to 60% of itself, and typically moves a centre by 0.1 eV, or by 0.3 for an early metal's d and 0.7 for a metal's p."}, "notes": ["Our DFT code projects the states on free atoms' orbitals, made orthogonal by Löwdin's method, and our own script averages over energy, so counts and shares are approximate.", "A shell's centre is the mean energy of the middle 80% of its filled states, over all its element's atoms, and its marks are the means around their 10% and 90% points. Its count includes its share of the bonds, so a formally empty shell has one too.", "What a shell has below the lowest energy that is counted, as in the 2s bands of N, O and F, is left out, so its count can be short.", "Energies are from the valence-band top, and states are counted down to −12 eV, or −17 for Rb 4p. A shell may have gaps between its marks, so its centre is a mean and needn't be a level. Weight in a distant band can pull a mark far out, and the centre too.", "The shares of the highest filled and the lowest empty state are means over any states that are degenerate with them. Those within 0.3 eV can differ, since a flatter band nearby can outweigh that state.", "These states are calculated without spin–orbit coupling, which would split Rb 4p.", "The remaining notes are on the crystal's structure and ground state.", "The gap in r²SCAN is typically 20 to 30% too narrow, by our tests."], "caution": "Some of these results are doubtful; see the notes after them.", "values": {"filled_shells": {"Rb 4p": {"electrons_per_atom": 6.0, "centre_eV": -8.56, "lower_mark_eV": -8.6, "upper_mark_eV": -8.5}, "Al 3p": {"electrons_per_atom": 0.7, "centre_eV": -3.33, "lower_mark_eV": -5.6, "upper_mark_eV": -1.2}, "Si 3p": {"electrons_per_atom": 0.9, "centre_eV": -4.0, "lower_mark_eV": -6.2, "upper_mark_eV": -1.8}, "O 2p": {"electrons_per_atom": 5.2, "centre_eV": -2.25, "lower_mark_eV": -5.4, "upper_mark_eV": -0.4}}, "shares_within_0.3_eV_of_the_valence_band_top_percent": {"O 2p": 98, "the rest": 2}, "shares_within_0.3_eV_of_the_conduction_band_bottom_percent": {"O 2p": 2, "Al 3p": 1, "the rest": 97}, "shares_of_the_highest_filled_state_percent": {"O 2p": 99, "the rest": 1}, "shares_of_the_lowest_empty_state_percent": {"the rest": 100}}, "structure": {"cell": {"a": 17.266, "b": 18.605, "c": 6.522}, "sites": [["Rb", "16b", 0.0464, 0.187, 0], ["Al", "16b", 0.04, 0.0933, 0.4887], ["Si", "8a", 0, 0, 0.8714], ["Si", "16b", 0.1022, 0.4668, 0.7471], ["O", "16b", 0.0452, 0.0595, 0.7384], ["O", "16b", 0.0548, 0.4175, 0.9058], ["O", "16b", 0.0599, 0.1861, 0.4813], ["O", "16b", 0.0633, 0.459, 0.5171], ["O", "16b", 0.1033, 0.0501, 0.317]], "relaxed_in": "r²SCAN", "starting_structure": "a calculated one from the Materials Project"}, "ground_state": {"method": "r²SCAN", "program": "our DFT code", "energy_above_hull_meV_per_atom": 14, "magnetic_order": "none"}, "notes_on_the_results": {"notes": ["The highest energy at which Rb 4p holds most of the states is −8.44 eV, and the next band begins 0.60 eV above that.", "The rest of the states lies in shells that aren't named, such as most elements' outer s, or in no orbital, as between the atoms. At the conduction-band bottom it is so large that the named shells are a poor description. Most metals' empty p shells aren't projected on, so their neighbours' counts and shares take in part of that weight."]}, "run_times": {"this_property": ["Our DFT code, r²SCAN single point with density of states (34 atoms, 5×5×5 k-mesh, 10×10×10 k-mesh for the density of states): 3.0 min on 16 vCPUs (AMD EPYC)."]}}